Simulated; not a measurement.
{"material": "amorphous SiO₂/largely crystalline HfO₂ with an oxide layer of 75% Pb and 25% Sm", "family": "dipole layers between amorphous silica and largely crystalline hafnia", "design": {"dopant": "Pb", "codopant": "Sm", "share": 25}, "added_cations_1e14_per_cm2": {"Pb": 5.44, "Sm": 1.81}, "method": "Learned potentials made this structure. NEP89 quenched the two films, and PET-MAD relaxed them, and then, with every mass set to 25 u, melted the middle of the stack at 5000 K, held it at 3200 K for 4.5 ps, cooled it to 1400 K in 9 ps and then to 100 K, and relaxed it. r²SCAN in our DFT code at 500 eV (PAW, Γ point, dipole correction) then relaxed it for up to 12 steps, towards 0.12 eV/Å. Atoms tagged 0 stayed where the potentials put them, and those tagged 2 moved as one body. The undoped stacks' and crystalline oxides' values were calculated beforehand in our DFT code, with the same PAW files. A threshold shift is the vacuum step of a blank, which is the same stack with a layer of HfO₂, less this stack's. The learned potential is poor for open 4f shells, so it melted Y in place of Sm, and only the DFT relaxation tells the two apart. There Sm is trivalent, with its 4f electrons held in the core, so their levels are left out of the gap.", "check_against_measurements": "This method missed its check: for six elements, differences between mean shifts were 0.32 V off, where 0.25 was allowed and predicting no change gives 0.44. That supports a large change's direction, and not its size. The other quantities are unchecked. No measured shift was compared for Pb. No measured shift was compared for Sm.", "limits": "There is no silicon channel, gate metal or fixed charge, and the layer was put at the interface by hand. The potentials have no explicit long-range electrostatics. PET-MAD's energies favour large dipoles more than r²SCAN's do, so it probably exaggerates differences between layers. The slab's free faces can set its gap. The melt's height is fixed by an assumed volume for each oxide, which the added thickness mostly repeats.", "note": "This is one small glass. Its step scatters from glass to glass by 0.6 to 1.2 V, depending on the layer, so only the mean of many is a prediction. A state's shares are as our DFT code divides it among the atoms, and another division would give other shares.", "caution": "Some of these results are doubtful; see the notes after them.", "zero_of_the_shifts": "The blank only adds HfO₂ to HfO₂, which should shift nothing, yet its vacuum step lies 0.26 ± 0.05 V from that of the stack with no layer, for an unknown cause. So the zero of these shifts is unsure by about that much, and those from the blank were mostly more negative than the measured ones.", "threshold_shift_of_all_cells_V": {"mean": -0.701, "standard_error": 0.072, "cells": 126, "mean_from_the_stack_with_no_layer": -0.436}, "r2SCAN": {"vacuum_step_hafnia_less_silica_eV": -0.472, "slab_gap_eV": 2.981, "highest_filled_state_shares": {"O": 0.76, "Si": 0.0, "Hf": 0.04, "Sm": 0.0, "Pb": 0.19}, "lowest_empty_state_shares": {"O": 0.35, "Si": 0.01, "Hf": 0.01, "Sm": 0.01, "Pb": 0.62}, "threshold_shift_V": -1.368, "largest_force_left_eV_per_angstrom": 0.408, "dopants": {"Pb": {"effective_coordination_number": 3.25, "oxygen_bond_angstrom": 2.318, "share_of_its_oxygens_on_Si": 0.37, "share_of_its_oxygens_on_Hf": 0.63}, "Sm": {"effective_coordination_number": 5.51, "oxygen_bond_angstrom": 2.305, "share_of_its_oxygens_on_Si": 0.18, "share_of_its_oxygens_on_Hf": 0.73}}, "Si_O_Si_bridges": 44, "oxygens_on_one_Si": 8, "O_O_bonds": 0}, "structure_from_the_learned_potentials": {"cell_angstrom": [10.5, 10.5, 30.0], "elements": "O Si O Si O O Si Si O Si O Si O O O O Si O O O O Si Si O O O Si O O O O O Si O O O O Si O O O O Si O O Si Si Si O O O Si O O Si O O O O O O Si Si O O O O O Si Si Si Si O Hf O O Hf O O O Hf Hf O O O Hf O Hf O Hf O O Hf O O O O Hf O O O O O Hf Hf O O Hf Hf O O Hf Hf O Hf O O Hf O O O O O O O O Hf O Hf O Hf O O O O O O Hf O O O Hf Hf Hf O Sm O Pb Pb O O O O Pb O Sm O Pb Pb Pb O", "tags": "00111000011111000101011110011001010101110110101111110011011000000000001111222222211212111121222212111111212122222222212111122221112212121111211111111111111111111", "positions_angstrom": [[10.264, 2.8, 5.638], [2.263, 7.018, 7.183], [3.693, 6.982, 15.363], [6.593, 4.059, 12.964], [3.608, 8.665, 10.811], [3.798, 2.827, 8.428], [10.419, 5.594, 7.678], [8.931, 3.667, 6.147], [3.517, 6.931, 6.18], [4.459, 8.406, 15.172], [4.741, 1.401, 10.224], [3.672, 2.558, 9.988], [7.676, 5.174, 12.467], [5.613, 9.96, 11.435], [2.628, 7.058, 8.763], [5.298, 7.05, 8.004], [6.586, 6.3, 8.596], [9.845, 3.553, 13.529], [7.691, 7.498, 8.661], [8.891, 6.646, 10.796], [1.378, 5.684, 7.0], [9.959, 1.926, 13.463], [4.143, 9.54, 12.065], [9.106, 2.705, 10.191], [0.737, 10.49, 11.184], [4.754, 1.205, 6.486], [3.985, 2.627, 6.823], [7.364, 0.852, 10.217], [1.015, 1.655, 13.024], [5.816, 10.239, 8.457], [1.142, 0.468, 6.268], [6.771, 7.61, 12.117], [9.658, 3.0, 8.708], [4.335, 8.942, 13.558], [2.437, 2.69, 6.275], [2.453, 4.287, 12.84], [10.167, 6.987, 8.455], [7.388, 6.346, 11.407], [4.055, 3.928, 10.68], [5.107, 4.763, 12.819], [7.506, 3.908, 5.361], [1.171, 7.972, 10.631], [5.87, 0.298, 10.009], [3.308, 9.922, 7.578], [8.931, 1.297, 12.349], [5.055, 7.336, 6.416], [0.512, 9.373, 10.08], [9.062, 7.558, 9.472], [6.472, 5.81, 10.142], [6.905, 3.678, 14.48], [9.433, 9.06, 9.914], [3.696, 4.81, 11.988], [1.452, 8.335, 6.675], [1.031, 9.946, 8.675], [2.689, 7.422, 10.342], [2.23, 2.078, 10.598], [5.306, 8.948, 6.193], [3.164, 6.225, 11.305], [6.098, 8.167, 15.204], [5.923, 6.235, 5.551], [10.247, 4.506, 8.86], [1.723, 9.815, 7.253], [6.281, 4.722, 6.122], [6.855, 5.044, 7.611], [4.933, 3.802, 6.194], [8.547, 2.899, 7.53], [9.44, 5.187, 6.457], [0.447, 2.175, 8.123], [0.943, 2.064, 6.554], [4.836, 10.209, 7.151], [1.812, 1.028, 11.774], [8.032, 1.96, 11.18], [4.188, 7.78, 20.334], [0.675, 9.203, 19.03], [0.642, 6.366, 24.576], [0.637, 8.807, 24.637], [9.392, 2.42, 24.215], [2.388, 6.415, 22.617], [4.138, 6.364, 24.574], [2.389, 1.167, 22.633], [2.388, 7.661, 24.206], [4.123, 3.829, 19.428], [7.461, 3.526, 17.281], [9.389, 9.14, 22.824], [4.851, 7.208, 17.865], [5.891, 2.419, 24.215], [2.319, 2.659, 19.218], [5.766, 1.12, 20.417], [0.034, 3.067, 16.882], [2.402, 6.707, 20.499], [5.886, 6.419, 22.616], [5.956, 4.983, 19.235], [0.641, 5.002, 23.099], [2.389, 3.885, 22.818], [7.64, 8.808, 24.639], [0.64, 3.564, 24.634], [7.408, 2.373, 20.461], [9.389, 7.663, 24.208], [5.374, 2.343, 18.743], [4.102, 5.243, 21.033], [1.137, 5.735, 16.902], [7.827, 5.213, 20.982], [4.104, 10.441, 21.035], [10.092, 6.921, 17.098], [4.139, 10.254, 23.115], [0.655, 0.282, 20.912], [9.392, 6.415, 22.62], [3.132, 6.156, 17.165], [7.641, 10.255, 23.118], [5.891, 3.89, 22.82], [7.641, 1.122, 24.592], [2.39, 2.417, 24.215], [0.639, 10.254, 23.116], [9.393, 3.885, 22.816], [7.643, 5.002, 23.097], [0.643, 1.12, 24.592], [4.138, 8.806, 24.636], [9.412, 6.563, 20.484], [4.141, 1.12, 24.591], [2.27, 7.736, 18.519], [8.782, 6.125, 15.859], [6.86, 2.843, 11.869], [9.659, 2.92, 19.675], [5.891, 9.144, 22.828], [7.643, 3.564, 24.63], [5.89, 1.171, 22.633], [5.889, 7.662, 24.206], [7.449, 7.625, 20.19], [9.22, 1.182, 20.499], [9.638, 0.114, 18.81], [4.139, 5.001, 23.098], [2.388, 9.14, 22.824], [0.76, 7.951, 20.678], [9.39, 1.166, 22.634], [2.636, 5.294, 19.042], [7.638, 6.367, 24.57], [2.436, 10.32, 18.903], [2.56, 1.148, 20.525], [0.615, 5.347, 20.868], [7.608, 10.432, 20.909], [4.139, 3.563, 24.631], [7.788, 3.931, 19.264], [4.027, 9.016, 18.438], [5.808, 6.555, 20.501], [4.135, 4.395, 17.163], [0.718, 4.075, 18.689], [0.282, 8.775, 16.945], [0.466, 4.845, 12.106], [7.213, 9.153, 13.494], [9.29, 5.387, 18.698], [4.197, 2.455, 20.923], [3.149, 0.297, 12.289], [5.585, 10.166, 18.924], [5.49, 2.566, 16.542], [9.621, 7.8, 18.878], [8.922, 3.838, 15.657], [9.551, 1.377, 14.906], [0.64, 1.002, 16.492], [7.638, 9.189, 18.545], [6.326, 6.064, 16.288], [4.006, 9.406, 16.367]]}, "structure_after_r2SCAN": {"cell_angstrom": [10.5, 10.5, 30.0], "elements": "O Si O Si O O Si Si O Si O Si O O O O Si O O O O Si Si O O O Si O O O O O Si O O O O Si O O O O Si O O Si Si Si O O O Si O O Si O O O O O O Si Si O O O O O Si Si Si Si O Hf O O Hf O O O Hf Hf O O O Hf O Hf O Hf O O Hf O O O O Hf O O O O O Hf Hf O O Hf Hf O O Hf Hf O Hf O O Hf O O O O O O O O Hf O Hf O Hf O O O O O O Hf O O O Hf Hf Hf O Sm O Pb Pb O O O O Pb O Sm O Pb Pb Pb O", "tags": "00111000011111000101011110011001010101110110101111110011011000000000001111222222211212111121222212111111212122222222212111122221112212121111211111111111111111111", "positions_angstrom": [[10.264, 2.8, 5.638], [2.263, 7.018, 7.183], [4.26, 6.811, 15.188], [6.592, 3.983, 12.859], [3.644, 8.598, 10.812], [3.798, 2.827, 8.428], [10.419, 5.594, 7.678], [8.931, 3.667, 6.147], [3.517, 6.931, 6.18], [4.819, 8.359, 15.046], [4.858, 1.451, 10.223], [3.716, 2.525, 9.98], [7.697, 5.079, 12.386], [5.684, 9.889, 11.317], [2.628, 7.058, 8.763], [5.298, 7.05, 8.004], [6.586, 6.3, 8.596], [9.831, 3.377, 13.404], [7.691, 7.498, 8.661], [8.905, 6.62, 10.782], [1.378, 5.684, 7.0], [10.004, 1.755, 13.351], [4.283, 9.467, 12.036], [9.121, 2.716, 10.184], [0.821, 10.405, 11.209], [4.754, 1.205, 6.486], [3.985, 2.627, 6.823], [7.435, 0.827, 10.11], [1.111, 1.584, 13.003], [5.816, 10.239, 8.457], [1.142, 0.468, 6.268], [6.876, 7.556, 12.24], [9.658, 3.0, 8.708], [4.471, 8.856, 13.509], [2.437, 2.69, 6.275], [2.478, 4.198, 12.834], [10.167, 6.987, 8.455], [7.407, 6.328, 11.41], [4.023, 3.926, 10.64], [5.12, 4.705, 12.743], [7.506, 3.908, 5.361], [1.172, 7.931, 10.62], [5.932, 0.292, 9.988], [3.308, 9.922, 7.578], [8.985, 1.166, 12.224], [5.055, 7.336, 6.416], [0.529, 9.34, 10.077], [9.064, 7.553, 9.474], [6.461, 5.836, 10.147], [6.902, 3.625, 14.38], [9.447, 9.049, 9.917], [3.688, 4.772, 11.964], [1.452, 8.335, 6.675], [1.031, 9.946, 8.675], [2.69, 7.391, 10.35], [2.314, 1.958, 10.572], [5.306, 8.948, 6.193], [3.103, 6.179, 11.323], [6.435, 8.268, 15.22], [5.923, 6.235, 5.551], [10.247, 4.506, 8.86], [1.723, 9.815, 7.253], [6.281, 4.722, 6.122], [6.855, 5.044, 7.611], [4.933, 3.802, 6.194], [8.547, 2.899, 7.53], [9.44, 5.187, 6.457], [0.447, 2.175, 8.123], [0.943, 2.064, 6.554], [4.836, 10.209, 7.151], [1.92, 0.936, 11.766], [8.072, 1.896, 11.12], [4.182, 7.73, 20.126], [0.736, 9.19, 18.716], [0.715, 6.265, 24.106], [0.71, 8.707, 24.168], [9.465, 2.319, 23.745], [2.461, 6.314, 22.148], [4.211, 6.264, 24.105], [2.462, 1.066, 22.164], [2.461, 7.56, 23.737], [4.232, 3.721, 19.009], [7.548, 3.24, 16.947], [9.461, 9.039, 22.355], [5.04, 7.099, 17.897], [5.964, 2.319, 23.746], [2.46, 2.576, 18.726], [5.904, 1.019, 19.991], [0.246, 3.029, 16.287], [2.404, 6.608, 20.09], [5.959, 6.318, 22.147], [6.08, 4.852, 18.778], [0.714, 4.901, 22.63], [2.462, 3.784, 22.348], [7.713, 8.707, 24.17], [0.712, 3.463, 24.164], [7.505, 2.279, 20.113], [9.462, 7.562, 23.738], [5.458, 2.213, 18.342], [4.22, 5.147, 20.557], [1.357, 5.799, 16.327], [7.917, 5.125, 20.516], [4.167, 10.316, 20.441], [10.416, 7.13, 16.473], [4.212, 10.153, 22.646], [0.736, 0.18, 20.424], [9.465, 6.314, 22.151], [3.251, 6.2, 16.874], [7.713, 10.155, 22.648], [5.964, 3.789, 22.351], [7.714, 1.021, 24.123], [2.463, 2.316, 23.746], [0.712, 10.153, 22.646], [9.466, 3.785, 22.346], [7.716, 4.901, 22.627], [0.716, 1.02, 24.122], [4.21, 8.705, 24.166], [9.443, 6.472, 19.975], [4.214, 1.019, 24.121], [2.357, 7.688, 18.188], [9.175, 6.475, 15.079], [6.878, 2.744, 11.818], [9.75, 2.742, 19.181], [5.963, 9.043, 22.358], [7.716, 3.464, 24.16], [5.963, 1.07, 22.164], [5.962, 7.561, 23.737], [7.558, 7.507, 19.613], [9.258, 1.047, 20.078], [9.576, -0.13, 18.458], [4.212, 4.9, 22.629], [2.461, 9.039, 22.355], [0.776, 7.884, 20.303], [9.463, 1.066, 22.165], [2.742, 5.21, 18.611], [7.71, 6.266, 24.101], [2.483, 10.285, 18.475], [2.642, 1.119, 20.07], [0.67, 5.27, 20.369], [7.659, 10.34, 20.528], [4.212, 3.462, 24.162], [7.905, 3.78, 18.868], [4.138, 9.024, 18.393], [5.849, 6.492, 19.977], [4.366, 4.449, 16.754], [0.8, 4.008, 18.183], [0.538, 8.956, 16.456], [0.48, 5.084, 12.507], [8.102, 8.458, 13.828], [9.26, 5.224, 18.137], [4.276, 2.362, 20.518], [3.261, 0.218, 12.293], [5.856, 10.046, 18.504], [5.624, 2.338, 16.113], [9.87, 7.626, 18.312], [8.984, 4.067, 15.443], [9.663, 1.006, 14.71], [1.026, 0.962, 15.911], [7.733, 9.005, 17.841], [6.256, 5.817, 16.409], [4.159, 9.186, 16.279]]}, "notes_on_the_results": {"known_limit": "Where our DFT code holds a lanthanide's 4f shell in the core, it uses pslibrary's PAW files with an added f projector. That projector was set by agreement with VASP, so a repeat in VASP isn't wholly independent. "}, "run_times": ["melt and quench of 2 cells with the learned potential PET-MAD, 64 runs (161 atoms): 2,015 to 6,331 s each on 4 vCPUs (AMD EPYC, Intel Xeon).", "r²SCAN relaxation in our DFT code, 127 runs (161 atoms): 126 to 974 s each on 16 vCPUs (AMD EPYC, Intel Xeon).", "HSE06 single point in our DFT code, 4 runs (161 atoms): 677 to 1,255 s each on 16 vCPUs (AMD EPYC, Intel Xeon)."]}